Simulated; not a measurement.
{"material": "amorphous HfSnO₄ on GaN", "family": "amorphous insulators on GaN and silicon carbide", "design": {"channel": "GaN", "host": "Hf", "guest": "Sn", "share": 0.5, "nitrogen": 0}, "what": "one periodic stack of amorphous HfSnO₄ and GaN(0001), with two interfaces", "formula": "Ga120Hf18Sn18H18N120O81", "method": "Quenched from the melt with the learned potential PET-MAD, and partly relaxed in r²SCAN with the channel's inner planes held. The barriers use this stack's line-up, HSE06 edges for the channel, and dielectric-dependent PBE0 edges for the vibrating glass. The channel is two mirrored halves, whose backs are capped with hydrogen and face each other across a gap.", "check_against_measurements": {"summary": "Barriers for holes were compared with 18 photoemission values from three groups, mostly of simple oxides on GaN. A change of insulator within one group's values was 0.63 eV off, against 1.03 eV for predicting no change, but among the metal oxides alone it was hardly better than predicting no change. Barriers for electrons failed the same check (1.6 eV off, no better than no change), and oxynitrides, the interface's own dipole and the other properties are unchecked.", "properties": {"barrier for holes": {"bar": "missed, with an error in a change of 0.63 eV, where 0.5 was allowed and predicting no change gives 1.03", "least_change_taken_as_resolved": "0.65 eV"}}, "failed": {"barrier for electrons": "an error in a change of 1.63 eV, against a bar of 0.50 and 1.60 for predicting no change"}}, "known_limit": "Against 12 measured cases on GaN and SiC, ten of this method's conduction edges were within about 0.8 eV, as often high as low. MgO's was about 3 eV too low, and that of an oxide of Al and Ti 1.5 eV too high. So a change in the barrier for electrons between insulators was no better than predicting none.", "caveats": ["By our own rule, a cell is partly crystallised if its cations' strongest Bragg peak is over half a perfect crystal's. Glassy ones have 0.15 to 0.4 of it, and some lie between.", "The hybrid's gaps of these glasses can miss those of real films by about 2 eV either way. Silica's is 9.9 eV against a measured 8.9 (Afanas'ev and Stesmans, 2000), and MgO's barriers on GaN are 2.3 eV for holes and 0.1 for electrons, against a measured 1.2 and 2.8 (Supardan and colleagues, 2019)."], "against_photoemission": "This very pair wasn't compared. In the check's HfO₂ on GaN, the barrier for holes is 0.31 eV above the median of 2 series of measurements (whose values span 1.3 eV). This design may miss by another amount.", "quench_ps": 13.8, "partly_crystallised": false, "strongest_bragg_peak_of_the_cations": 0.329, "barriers_ev": {"electrons": -0.127, "holes": 1.316}, "r2scan_gap_at_one_k_point_ev": 0.331, "largest_force_left_ev_angstrom": 0.795, "structure_from_learned_potential": {"lattice_angstrom": [[9.567, 5.524, 0.0], [-9.567, 5.524, 0.0], [0.0, 0.0, 44.953]], "sites_fractional": [["Ga", 0.9931, 0.4913, 0.6239], ["Ga", 0.1611, 0.8244, 0.6232], ["Ga", 0.9984, 0.0011, 0.6242], ["Ga", 0.1597, 0.3285, 0.6266], ["Ga", 0.3322, 0.6646, 0.6227], ["Ga", 0.3242, 0.1565, 0.6264], ["Ga", 0.5004, 0.4981, 0.6255], ["Ga", 0.6665, 0.827, 0.6207], ["Ga", 0.4992, 0.9972, 0.6251], ["Ga", 0.658, 0.3256, 0.6279], ["Ga", 0.8311, 0.6665, 0.6245], ["Ga", 0.8258, 0.1605, 0.625], ["N", 0.1614, 0.6579, 0.6091], ["N", 0.331, 0.9937, 0.6107], ["N", 0.1656, 0.1671, 0.61], ["N", 0.3301, 0.4947, 0.6112], ["N", 0.4986, 0.8315, 0.6093], ["N", 0.492, 0.325, 0.6115], ["N", 0.6642, 0.6598, 0.608], ["N", 0.8308, 0.9985, 0.6089], ["N", 0.6613, 0.1634, 0.6099], ["N", 0.8261, 0.4943, 0.6116], ["N", 0.0011, 0.8347, 0.6092], ["N", 0.995, 0.3264, 0.6098], ["Ga", 0.1658, 0.6654, 0.5662], ["Ga", 0.3335, 0.9998, 0.5671], ["Ga", 0.167, 0.1672, 0.5671], ["Ga", 0.333, 0.4983, 0.5674], ["Ga", 0.4998, 0.8339, 0.5662], ["Ga", 0.499, 0.3318, 0.5679], ["Ga", 0.6664, 0.6651, 0.5658], ["Ga", 0.8338, 0.0009, 0.5663], ["Ga", 0.6661, 0.1667, 0.5671], ["Ga", 0.8316, 0.4987, 0.5676], ["Ga", 0.0002, 0.834, 0.5665], ["Ga", 0.9997, 0.332, 0.5669], ["N", 0.0, 0.5, 0.5521], ["N", 0.1667, 0.8333, 0.5521], ["N", 0.0, 0.0, 0.5521], ["N", 0.1667, 0.3333, 0.5521], ["N", 0.3333, 0.6667, 0.5521], ["N", 0.3333, 0.1667, 0.5521], ["N", 0.5, 0.5, 0.5521], ["N", 0.6667, 0.8333, 0.5521], ["N", 0.5, 0.0, 0.5521], ["N", 0.6667, 0.3333, 0.5521], ["N", 0.8333, 0.6667, 0.5521], ["N", 0.8333, 0.1667, 0.5521], ["Ga", 0.0, 0.5, 0.5086], ["Ga", 0.1667, 0.8333, 0.5086], ["Ga", 0.0, 0.0, 0.5086], ["Ga", 0.1667, 0.3333, 0.5086], ["Ga", 0.3333, 0.6667, 0.5086], ["Ga", 0.3333, 0.1667, 0.5086], ["Ga", 0.5, 0.5, 0.5086], ["Ga", 0.6667, 0.8333, 0.5086], ["Ga", 0.5, 0.0, 0.5086], ["Ga", 0.6667, 0.3333, 0.5086], ["Ga", 0.8333, 0.6667, 0.5086], ["Ga", 0.8333, 0.1667, 0.5086], ["N", 0.1667, 0.6667, 0.4944], ["N", 0.3333, 1.0, 0.4944], ["N", 0.1667, 0.1667, 0.4944], ["N", 0.3333, 0.5, 0.4944], ["N", 0.5, 0.8333, 0.4944], ["N", 0.5, 0.3333, 0.4944], ["N", 0.6667, 0.6667, 0.4944], ["N", 0.8333, 1.0, 0.4944], ["N", 0.6667, 0.1667, 0.4944], ["N", 0.8333, 0.5, 0.4944], ["N", 0.0, 0.8333, 0.4944], ["N", 1.0, 0.3333, 0.4944], ["Ga", 0.1667, 0.6667, 0.4508], ["Ga", 0.3333, 1.0, 0.4508], ["Ga", 0.1667, 0.1667, 0.4508], ["Ga", 0.3333, 0.5, 0.4508], ["Ga", 0.5, 0.8333, 0.4508], ["Ga", 0.5, 0.3333, 0.4508], ["Ga", 0.6667, 0.6667, 0.4508], ["Ga", 0.8333, 1.0, 0.4508], ["Ga", 0.6667, 0.1667, 0.4508], ["Ga", 0.8333, 0.5, 0.4508], ["Ga", 0.0, 0.8333, 0.4508], ["Ga", 1.0, 0.3333, 0.4508], ["N", 0.0, 0.5, 0.4366], ["N", 0.1667, 0.8333, 0.4366], ["N", 0.0, 0.0, 0.4366], ["N", 0.1667, 0.3333, 0.4366], ["N", 0.3333, 0.6667, 0.4366], ["N", 0.3333, 0.1667, 0.4366], ["N", 0.5, 0.5, 0.4366], ["N", 0.6667, 0.8333, 0.4366], ["N", 0.5, 0.0, 0.4366], ["N", 0.6667, 0.3333, 0.4366], ["N", 0.8333, 0.6667, 0.4366], ["N", 0.8333, 0.1667, 0.4366], ["Ga", 0.0, 0.5, 0.3931], ["Ga", 0.1667, 0.8333, 0.3931], ["Ga", 0.0, 0.0, 0.3931], ["Ga", 0.1667, 0.3333, 0.3931], ["Ga", 0.3333, 0.6667, 0.3931], ["Ga", 0.3333, 0.1667, 0.3931], ["Ga", 0.5, 0.5, 0.3931], ["Ga", 0.6667, 0.8333, 0.3931], ["Ga", 0.5, 0.0, 0.3931], ["Ga", 0.6667, 0.3333, 0.3931], ["Ga", 0.8333, 0.6667, 0.3931], ["Ga", 0.8333, 0.1667, 0.3931], ["N", 0.1667, 0.6667, 0.3788], ["N", 0.3333, 1.0, 0.3788], ["N", 0.1667, 0.1667, 0.3788], ["N", 0.3333, 0.5, 0.3788], ["N", 0.5, 0.8333, 0.3788], ["N", 0.5, 0.3333, 0.3788], ["N", 0.6667, 0.6667, 0.3788], ["N", 0.8333, 1.0, 0.3788], ["N", 0.6667, 0.1667, 0.3788], ["N", 0.8333, 0.5, 0.3788], ["N", 0.0, 0.8333, 0.3788], ["N", 1.0, 0.3333, 0.3788], ["H", 0.3333, 1.0, 0.3561], ["H", 0.1667, 0.1667, 0.3561], ["H", 0.3333, 0.5, 0.3561], ["H", 0.5, 0.8333, 0.3561], ["H", 0.6667, 0.6667, 0.3561], ["H", 0.6667, 0.1667, 0.3561], ["H", 0.8333, 0.5, 0.3561], ["H", 0.0, 0.8333, 0.3561], ["H", 1.0, 0.3333, 0.3561], ["Ga", 0.997, 0.5001, 0.9985], ["Ga", 0.1685, 0.8315, 0.002], ["Ga", 0.0015, 0.9972, 0.9989], ["Ga", 0.1626, 0.3303, 0.0018], ["Ga", 0.3285, 0.6609, 0.9991], ["Ga", 0.3303, 0.1653, 0.0002], ["Ga", 0.4976, 0.5012, 0.0014], ["Ga", 0.6679, 0.831, 0.9973], ["Ga", 0.5009, 0.0038, 0.9988], ["Ga", 0.6674, 0.3349, 0.0002], ["Ga", 0.8385, 0.6702, 0.9999], ["Ga", 0.8322, 0.165, 0.0016], ["N", 0.1641, 0.6625, 0.0148], ["N", 0.3351, 0.0, 0.015], ["N", 0.1631, 0.164, 0.0151], ["N", 0.3293, 0.4974, 0.0156], ["N", 0.4987, 0.8322, 0.0117], ["N", 0.4992, 0.3337, 0.0138], ["N", 0.6688, 0.6666, 0.0141], ["N", 0.8329, 0.9969, 0.0139], ["N", 0.6663, 0.1671, 0.0147], ["N", 0.8332, 0.5014, 0.0145], ["N", 0.0032, 0.8351, 0.0148], ["N", 0.9968, 0.3347, 0.0145], ["Ga", 0.1662, 0.6654, 0.0576], ["Ga", 0.3341, 0.0002, 0.0577], ["Ga", 0.166, 0.1658, 0.0578], ["Ga", 0.3327, 0.4999, 0.0581], ["Ga", 0.5001, 0.8333, 0.0563], ["Ga", 0.5, 0.3333, 0.0574], ["Ga", 0.6675, 0.6672, 0.0573], ["Ga", 0.8333, 0.9989, 0.0571], ["Ga", 0.6663, 0.1666, 0.0577], ["Ga", 0.8338, 0.5005, 0.0574], ["Ga", 0.0004, 0.8339, 0.0578], ["Ga", 0.9996, 0.3343, 0.0577], ["N", 0.0, 0.5, 0.072], ["N", 0.1667, 0.8333, 0.072], ["N", 0.0, 0.0, 0.072], ["N", 0.1667, 0.3333, 0.072], ["N", 0.3333, 0.6667, 0.072], ["N", 0.3333, 0.1667, 0.072], ["N", 0.5, 0.5, 0.072], ["N", 0.6667, 0.8333, 0.072], ["N", 0.5, 0.0, 0.072], ["N", 0.6667, 0.3333, 0.072], ["N", 0.8333, 0.6667, 0.072], ["N", 0.8333, 0.1667, 0.072], ["Ga", 0.0, 0.5, 0.1156], ["Ga", 0.1667, 0.8333, 0.1156], ["Ga", 0.0, 0.0, 0.1156], ["Ga", 0.1667, 0.3333, 0.1156], ["Ga", 0.3333, 0.6667, 0.1156], ["Ga", 0.3333, 0.1667, 0.1156], ["Ga", 0.5, 0.5, 0.1156], ["Ga", 0.6667, 0.8333, 0.1156], ["Ga", 0.5, 0.0, 0.1156], ["Ga", 0.6667, 0.3333, 0.1156], ["Ga", 0.8333, 0.6667, 0.1156], ["Ga", 0.8333, 0.1667, 0.1156], ["N", 0.1667, 0.6667, 0.1298], ["N", 0.3333, 1.0, 0.1298], ["N", 0.1667, 0.1667, 0.1298], ["N", 0.3333, 0.5, 0.1298], ["N", 0.5, 0.8333, 0.1298], ["N", 0.5, 0.3333, 0.1298], ["N", 0.6667, 0.6667, 0.1298], ["N", 0.8333, 1.0, 0.1298], ["N", 0.6667, 0.1667, 0.1298], ["N", 0.8333, 0.5, 0.1298], ["N", 0.0, 0.8333, 0.1298], ["N", 1.0, 0.3333, 0.1298], ["Ga", 0.1667, 0.6667, 0.1733], ["Ga", 0.3333, 1.0, 0.1733], ["Ga", 0.1667, 0.1667, 0.1733], ["Ga", 0.3333, 0.5, 0.1733], ["Ga", 0.5, 0.8333, 0.1733], ["Ga", 0.5, 0.3333, 0.1733], ["Ga", 0.6667, 0.6667, 0.1733], ["Ga", 0.8333, 1.0, 0.1733], ["Ga", 0.6667, 0.1667, 0.1733], ["Ga", 0.8333, 0.5, 0.1733], ["Ga", 0.0, 0.8333, 0.1733], ["Ga", 1.0, 0.3333, 0.1733], ["N", 0.0, 0.5, 0.1876], ["N", 0.1667, 0.8333, 0.1876], ["N", 0.0, 0.0, 0.1876], ["N", 0.1667, 0.3333, 0.1876], ["N", 0.3333, 0.6667, 0.1876], ["N", 0.3333, 0.1667, 0.1876], ["N", 0.5, 0.5, 0.1876], ["N", 0.6667, 0.8333, 0.1876], ["N", 0.5, 0.0, 0.1876], ["N", 0.6667, 0.3333, 0.1876], ["N", 0.8333, 0.6667, 0.1876], ["N", 0.8333, 0.1667, 0.1876], ["Ga", 0.0, 0.5, 0.2311], ["Ga", 0.1667, 0.8333, 0.2311], ["Ga", 0.0, 0.0, 0.2311], ["Ga", 0.1667, 0.3333, 0.2311], ["Ga", 0.3333, 0.6667, 0.2311], ["Ga", 0.3333, 0.1667, 0.2311], ["Ga", 0.5, 0.5, 0.2311], ["Ga", 0.6667, 0.8333, 0.2311], ["Ga", 0.5, 0.0, 0.2311], ["Ga", 0.6667, 0.3333, 0.2311], ["Ga", 0.8333, 0.6667, 0.2311], ["Ga", 0.8333, 0.1667, 0.2311], ["N", 0.1667, 0.6667, 0.2453], ["N", 0.3333, 1.0, 0.2453], ["N", 0.1667, 0.1667, 0.2453], ["N", 0.3333, 0.5, 0.2453], ["N", 0.5, 0.8333, 0.2453], ["N", 0.5, 0.3333, 0.2453], ["N", 0.6667, 0.6667, 0.2453], ["N", 0.8333, 1.0, 0.2453], ["N", 0.6667, 0.1667, 0.2453], ["N", 0.8333, 0.5, 0.2453], ["N", 0.0, 0.8333, 0.2453], ["N", 1.0, 0.3333, 0.2453], ["H", 0.3333, 1.0, 0.268], ["H", 0.1667, 0.1667, 0.268], ["H", 0.3333, 0.5, 0.268], ["H", 0.5, 0.8333, 0.268], ["H", 0.6667, 0.6667, 0.268], ["H", 0.6667, 0.1667, 0.268], ["H", 0.8333, 0.5, 0.268], ["H", 0.0, 0.8333, 0.268], ["H", 1.0, 0.3333, 0.268], ["O", 0.9854, 0.0286, 0.6639], ["Sn", 0.7925, 0.6254, 0.7581], ["O", 0.5216, 0.942, 0.7254], ["O", 0.3449, 0.6808, 0.6638], ["O", 0.435, 0.4067, 0.9154], ["O", 0.6304, 0.0122, 0.9075], ["O", 0.9897, 0.7889, 0.7634], ["Hf", 0.9845, 0.1442, 0.935], ["O", 0.5535, 0.4969, 0.7486], ["Sn", 0.541, 0.8428, 0.6874], ["O", 0.6874, 0.6341, 0.7954], ["O", 0.6858, 0.8286, 0.957], ["Hf", 0.7839, 0.7124, 0.8368], ["O", 0.3582, 0.3407, 0.7095], ["O", 0.4721, 0.5303, 0.9623], ["O", 0.1913, 0.7766, 0.849], ["O", 0.3181, 0.5515, 0.7585], ["Hf", 0.9473, 0.8407, 0.9192], ["O", 0.9958, 0.6532, 0.9086], ["Sn", 0.3397, 0.278, 0.8831], ["O", 0.1358, 0.3128, 0.6678], ["O", 0.2085, 0.9758, 0.7958], ["O", 0.2757, 0.4227, 0.865], ["Hf", 0.7103, 0.9874, 0.7497], ["O", 0.8881, 0.2183, 0.9052], ["Sn", 0.5981, 0.6647, 0.931], ["O", 0.3804, 0.3496, 0.7889], ["O", 0.5136, 0.0508, 0.9584], ["O", 0.6692, 0.8144, 0.6609], ["O", 0.4431, 0.6488, 0.9073], ["O", 0.1292, 0.1417, 0.8089], ["Hf", 0.0072, 0.0181, 0.8441], ["O", 0.6043, 0.3016, 0.7323], ["O", 0.1439, 0.3116, 0.9612], ["O", 0.7887, 0.8989, 0.8511], ["O", 0.4101, 0.053, 0.8383], ["O", 0.2149, 0.0966, 0.8588], ["O", 0.4603, 0.6734, 0.7129], ["O", 0.2525, 0.7802, 0.7169], ["O", 0.8336, 0.1611, 0.9604], ["Sn", 0.0681, 0.3526, 0.8761], ["Sn", 0.4771, 0.5628, 0.7837], ["Hf", 0.7528, 0.0355, 0.8732], ["O", 0.9901, 0.5179, 0.9572], ["O", 0.1581, 0.505, 0.9093], ["O", 0.9514, 0.6581, 0.8187], ["Sn", 0.1662, 0.6669, 0.9331], ["O", 0.3927, 0.0917, 0.7154], ["Hf", 0.8585, 0.8548, 0.6887], ["O", 0.699, 0.3463, 0.8133], ["O", 0.87, 0.6856, 0.9595], ["O", 0.0107, 0.1825, 0.7169], ["O", 0.7483, 0.6456, 0.9123], ["O", 0.3102, 0.8437, 0.9095], ["Hf", 0.5932, 0.1599, 0.7], ["Sn", 0.687, 0.2847, 0.7718], ["O", 0.2624, 0.0955, 0.6652], ["O", 0.961, 0.1685, 0.8545], ["Sn", 0.5305, 0.5408, 0.7055], ["Hf", 0.2297, 0.9379, 0.6956], ["O", 0.499, 0.9845, 0.6673], ["Hf", 0.3753, 0.7597, 0.7529], ["O", 0.8931, 0.9787, 0.9053], ["O", 0.0032, 0.4759, 0.6648], ["O", 0.4747, 0.3122, 0.8494], ["O", 0.9927, 0.9869, 0.9575], ["O", 0.3939, 0.6105, 0.8166], ["O", 0.3068, 0.1493, 0.9607], ["Hf", 0.3343, 0.1763, 0.814], ["O", 0.6924, 0.345, 0.9596], ["Sn", 0.0987, 0.4421, 0.7648], ["O", 0.0825, 0.4739, 0.7182], ["Sn", 0.9906, 0.6333, 0.8616], ["O", 0.2005, 0.137, 0.7447], ["O", 0.6698, 0.0977, 0.7842], ["O", 0.5701, 0.7967, 0.7679], ["O", 0.06, 0.9403, 0.7079], ["O", 0.5459, 0.5092, 0.6641], ["O", 0.1641, 0.654, 0.771], ["Hf", 0.1584, 0.1747, 0.6953], ["O", 0.8594, 0.7177, 0.6626], ["O", 0.9331, 0.8835, 0.8114], ["O", 0.4679, 0.1788, 0.7807], ["O", 0.6846, 0.1449, 0.8493], ["O", 0.7705, 0.1987, 0.7253], ["Sn", 0.3283, 0.0111, 0.9379], ["O", 0.8414, 0.4774, 0.7612], ["Hf", 0.6997, 0.1787, 0.931], ["Sn", 0.5312, 0.9905, 0.8185], ["O", 0.5319, 0.8663, 0.8512], ["O", 0.8825, 0.0104, 0.7652], ["O", 0.4106, 0.1298, 0.8995], ["O", 0.1543, 0.2553, 0.9073], ["O", 0.1501, 0.9491, 0.9108], ["Sn", 0.8158, 0.5117, 0.933], ["O", 0.9604, 0.8161, 0.869], ["O", 0.596, 0.6306, 0.856], ["O", 0.2874, 0.6193, 0.9592], ["O", 0.1602, 0.7879, 0.6636], ["O", 0.7782, 0.5389, 0.8601], ["Sn", 0.1679, 0.6243, 0.6868], ["O", 0.7505, 0.6792, 0.7182], ["O", 0.8048, 0.1701, 0.665], ["O", 0.9799, 0.4494, 0.8571], ["O", 0.197, 0.8296, 0.9616], ["O", 0.7365, 0.9232, 0.7097], ["Hf", 0.0485, 0.9994, 0.7731], ["Sn", 0.13, 0.7738, 0.7971], ["Hf", 0.4373, 0.6503, 0.8584], ["O", 0.3786, 0.8629, 0.7906], ["Hf", 0.945, 0.288, 0.6949], ["O", 0.6288, 0.2868, 0.6674], ["Sn", 0.4086, 0.2618, 0.746], ["Hf", 0.2921, 0.4546, 0.932], ["O", 0.7311, 0.3455, 0.9038], ["Sn", 0.2821, 0.9527, 0.8739], ["Hf", 0.6684, 0.3288, 0.8548]]}, "structure_after_r2scan": {"lattice_angstrom": [[9.567, 5.524, 0.0], [-9.567, 5.524, 0.0], [0.0, 0.0, 44.953]], "sites_fractional": [["Ga", 0.9954, 0.4936, 0.6226], ["Ga", 0.1604, 0.8254, 0.6218], ["Ga", 0.9976, 0.0008, 0.6262], ["Ga", 0.1615, 0.3295, 0.626], ["Ga", 0.3349, 0.6656, 0.6212], ["Ga", 0.3278, 0.1625, 0.6242], ["Ga", 0.4997, 0.4995, 0.6235], ["Ga", 0.6663, 0.8299, 0.622], ["Ga", 0.4978, 0.9994, 0.6242], ["Ga", 0.6604, 0.3308, 0.6274], ["Ga", 0.8326, 0.6698, 0.6248], ["Ga", 0.8244, 0.1618, 0.6265], ["N", 0.1634, 0.6599, 0.6087], ["N", 0.3305, 0.9955, 0.6102], ["N", 0.1637, 0.1662, 0.6104], ["N", 0.3289, 0.4948, 0.6103], ["N", 0.4998, 0.835, 0.6091], ["N", 0.4959, 0.3285, 0.6106], ["N", 0.6663, 0.6644, 0.6085], ["N", 0.8322, 0.0014, 0.6104], ["N", 0.6626, 0.1659, 0.6108], ["N", 0.8288, 0.4982, 0.6117], ["N", 0.0005, 0.8367, 0.6094], ["N", 0.9938, 0.3254, 0.6104], ["Ga", 0.166, 0.6656, 0.5657], ["Ga", 0.3336, 0.9999, 0.5666], ["Ga", 0.1659, 0.1665, 0.5671], ["Ga", 0.3323, 0.4981, 0.5666], ["Ga", 0.5006, 0.8345, 0.566], ["Ga", 0.4999, 0.3325, 0.5671], ["Ga", 0.667, 0.6663, 0.566], ["Ga", 0.8342, 0.0013, 0.567], ["Ga", 0.6667, 0.1671, 0.5672], ["Ga", 0.8317, 0.4996, 0.5674], ["Ga", 0.9995, 0.8344, 0.5664], ["Ga", 0.9992, 0.3313, 0.567], ["N", 0.0, 0.5, 0.5521], ["N", 0.1667, 0.8333, 0.5521], ["N", 0.0, 0.0, 0.5521], ["N", 0.1667, 0.3333, 0.5521], ["N", 0.3333, 0.6667, 0.5521], ["N", 0.3333, 0.1667, 0.5521], ["N", 0.5, 0.5, 0.5521], ["N", 0.6667, 0.8333, 0.5521], ["N", 0.5, 0.0, 0.5521], ["N", 0.6667, 0.3333, 0.5521], ["N", 0.8333, 0.6667, 0.5521], ["N", 0.8333, 0.1667, 0.5521], ["Ga", 0.0, 0.5, 0.5086], ["Ga", 0.1667, 0.8333, 0.5086], ["Ga", 0.0, 0.0, 0.5086], ["Ga", 0.1667, 0.3333, 0.5086], ["Ga", 0.3333, 0.6667, 0.5086], ["Ga", 0.3333, 0.1667, 0.5086], ["Ga", 0.5, 0.5, 0.5086], ["Ga", 0.6667, 0.8333, 0.5086], ["Ga", 0.5, 0.0, 0.5086], ["Ga", 0.6667, 0.3333, 0.5086], ["Ga", 0.8333, 0.6667, 0.5086], ["Ga", 0.8333, 0.1667, 0.5086], ["N", 0.1667, 0.6667, 0.4944], ["N", 0.3333, 1.0, 0.4944], ["N", 0.1667, 0.1667, 0.4944], ["N", 0.3333, 0.5, 0.4944], ["N", 0.5, 0.8333, 0.4944], ["N", 0.5, 0.3333, 0.4944], ["N", 0.6667, 0.6667, 0.4944], ["N", 0.8333, 1.0, 0.4944], ["N", 0.6667, 0.1667, 0.4944], ["N", 0.8333, 0.5, 0.4944], ["N", 0.0, 0.8333, 0.4944], ["N", 1.0, 0.3333, 0.4944], ["Ga", 0.1667, 0.6667, 0.4508], ["Ga", 0.3333, 1.0, 0.4508], ["Ga", 0.1667, 0.1667, 0.4508], ["Ga", 0.3333, 0.5, 0.4508], ["Ga", 0.5, 0.8333, 0.4508], ["Ga", 0.5, 0.3333, 0.4508], ["Ga", 0.6667, 0.6667, 0.4508], ["Ga", 0.8333, 1.0, 0.4508], ["Ga", 0.6667, 0.1667, 0.4508], ["Ga", 0.8333, 0.5, 0.4508], ["Ga", 0.0, 0.8333, 0.4508], ["Ga", 1.0, 0.3333, 0.4508], ["N", 0.0, 0.5, 0.4366], ["N", 0.1667, 0.8333, 0.4366], ["N", 0.0, 0.0, 0.4366], ["N", 0.1667, 0.3333, 0.4366], ["N", 0.3333, 0.6667, 0.4366], ["N", 0.3333, 0.1667, 0.4366], ["N", 0.5, 0.5, 0.4366], ["N", 0.6667, 0.8333, 0.4366], ["N", 0.5, 0.0, 0.4366], ["N", 0.6667, 0.3333, 0.4366], ["N", 0.8333, 0.6667, 0.4366], ["N", 0.8333, 0.1667, 0.4366], ["Ga", 0.0, 0.5, 0.3931], ["Ga", 0.1667, 0.8333, 0.3931], ["Ga", 0.0, 0.0, 0.3931], ["Ga", 0.1667, 0.3333, 0.3931], ["Ga", 0.3333, 0.6667, 0.3931], ["Ga", 0.3333, 0.1667, 0.3931], ["Ga", 0.5, 0.5, 0.3931], ["Ga", 0.6667, 0.8333, 0.3931], ["Ga", 0.5, 0.0, 0.3931], ["Ga", 0.6667, 0.3333, 0.3931], ["Ga", 0.8333, 0.6667, 0.3931], ["Ga", 0.8333, 0.1667, 0.3931], ["N", 0.1667, 0.6667, 0.3788], ["N", 0.3333, 1.0, 0.3788], ["N", 0.1667, 0.1667, 0.3788], ["N", 0.3333, 0.5, 0.3788], ["N", 0.5, 0.8333, 0.3788], ["N", 0.5, 0.3333, 0.3788], ["N", 0.6667, 0.6667, 0.3788], ["N", 0.8333, 1.0, 0.3788], ["N", 0.6667, 0.1667, 0.3788], ["N", 0.8333, 0.5, 0.3788], ["N", 0.0, 0.8333, 0.3788], ["N", 1.0, 0.3333, 0.3788], ["H", 0.3333, 1.0, 0.3561], ["H", 0.1667, 0.1667, 0.3561], ["H", 0.3333, 0.5, 0.3561], ["H", 0.5, 0.8333, 0.3561], ["H", 0.6667, 0.6667, 0.3561], ["H", 0.6667, 0.1667, 0.3561], ["H", 0.8333, 0.5, 0.3561], ["H", 0.0, 0.8333, 0.3561], ["H", 1.0, 0.3333, 0.3561], ["Ga", 0.0011, 0.503, 0.9983], ["Ga", 0.1718, 0.834, 0.002], ["Ga", 0.0045, 0.9992, 0.9995], ["Ga", 0.1666, 0.3335, 0.0021], ["Ga", 0.333, 0.6641, 0.9994], ["Ga", 0.3341, 0.1691, 0.0005], ["Ga", 0.5017, 0.5042, 0.0018], ["Ga", 0.6718, 0.8331, 0.9973], ["Ga", 0.5063, 0.0072, 0.9991], ["Ga", 0.6713, 0.3378, 0.9996], ["Ga", 0.8415, 0.6722, 1.0], ["Ga", 0.8362, 0.1674, 0.0015], ["N", 0.1678, 0.6651, 0.0145], ["N", 0.3388, 0.0028, 0.0146], ["N", 0.1664, 0.1666, 0.015], ["N", 0.3332, 0.5002, 0.0155], ["N", 0.5031, 0.8352, 0.0117], ["N", 0.5037, 0.3367, 0.0137], ["N", 0.6727, 0.6693, 0.0141], ["N", 0.8364, 0.9994, 0.0137], ["N", 0.6712, 0.1709, 0.0144], ["N", 0.8371, 0.5038, 0.0141], ["N", 0.0062, 0.8369, 0.0147], ["N", 0.0005, 0.3375, 0.0142], ["Ga", 0.1665, 0.6657, 0.0576], ["Ga", 0.3345, 0.0006, 0.0577], ["Ga", 0.1662, 0.1661, 0.0579], ["Ga", 0.3331, 0.5002, 0.0583], ["Ga", 0.5007, 0.8337, 0.0564], ["Ga", 0.5007, 0.3337, 0.0574], ["Ga", 0.6681, 0.6677, 0.0574], ["Ga", 0.8336, 0.9992, 0.0572], ["Ga", 0.667, 0.1673, 0.0577], ["Ga", 0.8342, 0.5007, 0.0574], ["Ga", 0.0006, 0.834, 0.0579], ["Ga", 1.0, 0.3346, 0.0577], ["N", 0.0, 0.5, 0.072], ["N", 0.1667, 0.8333, 0.072], ["N", 0.0, 0.0, 0.072], ["N", 0.1667, 0.3333, 0.072], ["N", 0.3333, 0.6667, 0.072], ["N", 0.3333, 0.1667, 0.072], ["N", 0.5, 0.5, 0.072], ["N", 0.6667, 0.8333, 0.072], ["N", 0.5, 0.0, 0.072], ["N", 0.6667, 0.3333, 0.072], ["N", 0.8333, 0.6667, 0.072], ["N", 0.8333, 0.1667, 0.072], ["Ga", 0.0, 0.5, 0.1156], ["Ga", 0.1667, 0.8333, 0.1156], ["Ga", 0.0, 0.0, 0.1156], ["Ga", 0.1667, 0.3333, 0.1156], ["Ga", 0.3333, 0.6667, 0.1156], ["Ga", 0.3333, 0.1667, 0.1156], ["Ga", 0.5, 0.5, 0.1156], ["Ga", 0.6667, 0.8333, 0.1156], ["Ga", 0.5, 0.0, 0.1156], ["Ga", 0.6667, 0.3333, 0.1156], ["Ga", 0.8333, 0.6667, 0.1156], ["Ga", 0.8333, 0.1667, 0.1156], ["N", 0.1667, 0.6667, 0.1298], ["N", 0.3333, 1.0, 0.1298], ["N", 0.1667, 0.1667, 0.1298], ["N", 0.3333, 0.5, 0.1298], ["N", 0.5, 0.8333, 0.1298], ["N", 0.5, 0.3333, 0.1298], ["N", 0.6667, 0.6667, 0.1298], ["N", 0.8333, 1.0, 0.1298], ["N", 0.6667, 0.1667, 0.1298], ["N", 0.8333, 0.5, 0.1298], ["N", 0.0, 0.8333, 0.1298], ["N", 1.0, 0.3333, 0.1298], ["Ga", 0.1667, 0.6667, 0.1733], ["Ga", 0.3333, 1.0, 0.1733], ["Ga", 0.1667, 0.1667, 0.1733], ["Ga", 0.3333, 0.5, 0.1733], ["Ga", 0.5, 0.8333, 0.1733], ["Ga", 0.5, 0.3333, 0.1733], ["Ga", 0.6667, 0.6667, 0.1733], ["Ga", 0.8333, 1.0, 0.1733], ["Ga", 0.6667, 0.1667, 0.1733], ["Ga", 0.8333, 0.5, 0.1733], ["Ga", 0.0, 0.8333, 0.1733], ["Ga", 1.0, 0.3333, 0.1733], ["N", 0.0, 0.5, 0.1876], ["N", 0.1667, 0.8333, 0.1876], ["N", 0.0, 0.0, 0.1876], ["N", 0.1667, 0.3333, 0.1876], ["N", 0.3333, 0.6667, 0.1876], ["N", 0.3333, 0.1667, 0.1876], ["N", 0.5, 0.5, 0.1876], ["N", 0.6667, 0.8333, 0.1876], ["N", 0.5, 0.0, 0.1876], ["N", 0.6667, 0.3333, 0.1876], ["N", 0.8333, 0.6667, 0.1876], ["N", 0.8333, 0.1667, 0.1876], ["Ga", 0.0, 0.5, 0.2311], ["Ga", 0.1667, 0.8333, 0.2311], ["Ga", 0.0, 0.0, 0.2311], ["Ga", 0.1667, 0.3333, 0.2311], ["Ga", 0.3333, 0.6667, 0.2311], ["Ga", 0.3333, 0.1667, 0.2311], ["Ga", 0.5, 0.5, 0.2311], ["Ga", 0.6667, 0.8333, 0.2311], ["Ga", 0.5, 0.0, 0.2311], ["Ga", 0.6667, 0.3333, 0.2311], ["Ga", 0.8333, 0.6667, 0.2311], ["Ga", 0.8333, 0.1667, 0.2311], ["N", 0.1667, 0.6667, 0.2453], ["N", 0.3333, 1.0, 0.2453], ["N", 0.1667, 0.1667, 0.2453], ["N", 0.3333, 0.5, 0.2453], ["N", 0.5, 0.8333, 0.2453], ["N", 0.5, 0.3333, 0.2453], ["N", 0.6667, 0.6667, 0.2453], ["N", 0.8333, 1.0, 0.2453], ["N", 0.6667, 0.1667, 0.2453], ["N", 0.8333, 0.5, 0.2453], ["N", 0.0, 0.8333, 0.2453], ["N", 1.0, 0.3333, 0.2453], ["H", 0.3333, 1.0, 0.268], ["H", 0.1667, 0.1667, 0.268], ["H", 0.3333, 0.5, 0.268], ["H", 0.5, 0.8333, 0.268], ["H", 0.6667, 0.6667, 0.268], ["H", 0.6667, 0.1667, 0.268], ["H", 0.8333, 0.5, 0.268], ["H", 0.0, 0.8333, 0.268], ["H", 1.0, 0.3333, 0.268], ["O", 0.993, 0.0181, 0.6669], ["Sn", 0.7807, 0.6208, 0.7559], ["O", 0.5567, 0.9591, 0.724], ["O", 0.3508, 0.6815, 0.6626], ["O", 0.4548, 0.4205, 0.915], ["O", 0.6455, 0.0218, 0.9072], ["O", 0.9381, 0.8131, 0.7478], ["Hf", 0.999, 0.1528, 0.9356], ["O", 0.5535, 0.5162, 0.7494], ["Sn", 0.5298, 0.8399, 0.6868], ["O", 0.6993, 0.6323, 0.7959], ["O", 0.6971, 0.8305, 0.9571], ["Hf", 0.7932, 0.722, 0.8366], ["O", 0.3712, 0.3448, 0.7105], ["O", 0.4815, 0.5355, 0.9624], ["O", 0.2237, 0.7861, 0.8527], ["O", 0.2853, 0.5643, 0.7619], ["Hf", 0.9622, 0.8485, 0.9208], ["O", 0.0102, 0.6628, 0.9076], ["Sn", 0.3625, 0.2893, 0.8831], ["O", 0.1382, 0.3094, 0.6679], ["O", 0.2259, 0.9861, 0.7932], ["O", 0.293, 0.4284, 0.8643], ["Hf", 0.7404, 0.9926, 0.7497], ["O", 0.9047, 0.2269, 0.9053], ["Sn", 0.6129, 0.6666, 0.9312], ["O", 0.3946, 0.3569, 0.7896], ["O", 0.5245, 0.058, 0.9585], ["O", 0.6659, 0.8278, 0.6623], ["O", 0.4598, 0.6582, 0.9076], ["O", 0.1465, 0.1453, 0.8093], ["Hf", 0.0269, 0.0222, 0.843], ["O", 0.6305, 0.3311, 0.7339], ["O", 0.1533, 0.3191, 0.9611], ["O", 0.8084, 0.91, 0.8489], ["O", 0.4159, 0.0433, 0.837], ["O", 0.2367, 0.1067, 0.8585], ["O", 0.4629, 0.6747, 0.7146], ["O", 0.3009, 0.7958, 0.711], ["O", 0.8429, 0.1646, 0.96], ["Sn", 0.0845, 0.3587, 0.8767], ["Sn", 0.4771, 0.5671, 0.7856], ["Hf", 0.7764, 0.0418, 0.8749], ["O", 0.9995, 0.5236, 0.9564], ["O", 0.1771, 0.5169, 0.9083], ["O", 0.0227, 0.6573, 0.8142], ["Sn", 0.1777, 0.6745, 0.9331], ["O", 0.4248, 0.1113, 0.7165], ["Hf", 0.8964, 0.848, 0.6961], ["O", 0.7305, 0.3513, 0.8106], ["O", 0.874, 0.6884, 0.9591], ["O", 0.0209, 0.1837, 0.7171], ["O", 0.7648, 0.6563, 0.9102], ["O", 0.3266, 0.855, 0.9111], ["Hf", 0.6231, 0.1804, 0.6994], ["Sn", 0.7028, 0.2768, 0.7702], ["O", 0.2907, 0.1204, 0.6643], ["O", 0.9826, 0.1737, 0.8554], ["Sn", 0.5343, 0.543, 0.7039], ["Hf", 0.2838, 0.9651, 0.69], ["O", 0.4912, 0.9934, 0.6679], ["Hf", 0.3993, 0.7767, 0.751], ["O", 0.9047, 0.9827, 0.9051], ["O", 0.0167, 0.4787, 0.6636], ["O", 0.5015, 0.314, 0.8493], ["O", 0.0041, 0.9924, 0.9575], ["O", 0.3994, 0.6203, 0.818], ["O", 0.3179, 0.1596, 0.9606], ["Hf", 0.3508, 0.1834, 0.8142], ["O", 0.702, 0.3516, 0.9586], ["Sn", 0.0787, 0.531, 0.761], ["O", 0.0741, 0.4911, 0.7175], ["Sn", 0.0131, 0.6432, 0.86], ["O", 0.2139, 0.1466, 0.7458], ["O", 0.6776, 0.0905, 0.7844], ["O", 0.5825, 0.7974, 0.7678], ["O", 0.1138, 0.957, 0.7061], ["O", 0.5253, 0.5081, 0.6626], ["O", 0.1875, 0.7355, 0.7628], ["Hf", 0.1734, 0.1743, 0.6968], ["O", 0.871, 0.7219, 0.6633], ["O", 0.9544, 0.8774, 0.8098], ["O", 0.4874, 0.1874, 0.7805], ["O", 0.7071, 0.1541, 0.8499], ["O", 0.7905, 0.2161, 0.73], ["Sn", 0.3386, 0.0184, 0.9394], ["O", 0.8759, 0.4918, 0.7599], ["Hf", 0.7099, 0.1858, 0.931], ["Sn", 0.5615, 0.0015, 0.8214], ["O", 0.5546, 0.873, 0.8531], ["O", 0.9099, 0.0506, 0.7716], ["O", 0.4283, 0.1412, 0.901], ["O", 0.1713, 0.2641, 0.9075], ["O", 0.163, 0.9593, 0.9102], ["Sn", 0.8298, 0.5188, 0.9323], ["O", 0.983, 0.8226, 0.8655], ["O", 0.6074, 0.6379, 0.8557], ["O", 0.2974, 0.6259, 0.959], ["O", 0.1657, 0.7951, 0.6626], ["O", 0.8037, 0.5535, 0.8548], ["Sn", 0.1747, 0.6373, 0.6839], ["O", 0.7447, 0.6343, 0.7121], ["O", 0.8034, 0.1745, 0.6686], ["O", 0.9855, 0.4498, 0.8586], ["O", 0.1966, 0.8345, 0.9611], ["O", 0.7678, 0.9063, 0.7145], ["Hf", 0.0561, 0.0007, 0.7725], ["Sn", 0.2122, 0.8125, 0.8058], ["Hf", 0.4497, 0.657, 0.8603], ["O", 0.4073, 0.8638, 0.7934], ["Hf", 0.9693, 0.2951, 0.6934], ["O", 0.6439, 0.3031, 0.6678], ["Sn", 0.4232, 0.2673, 0.7468], ["Hf", 0.306, 0.4623, 0.9326], ["O", 0.7466, 0.3558, 0.9022], ["Sn", 0.3037, 0.9666, 0.8763], ["Hf", 0.7019, 0.3427, 0.8533]]}, "definitions": "The barrier for holes is the channel's valence edge less the insulator's, and that for electrons is the insulator's conduction edge less the channel's. By our own rule, the glass's valence edge passes over one filled level for every 20 anions, which in oxides usually puts it 0.2 to 0.7 eV under the highest, and with nitrogen can put it further. Its conduction edge passes over up to as many empty levels that are spread over fewer than ten atoms.", "run_times": ["r²SCAN and HSE06 on the channel's crystal (4 atoms): 11 s on 16 vCPUs (Intel Xeon).", "melt, quench and vibrations of the glass with PET-MAD, 6 runs (102 atoms): 1,471 to 1,591 s each on 4 vCPUs (AMD EPYC).", "r²SCAN relaxation of the glass in the DFT code, 6 runs (102 atoms): 178 to 935 s each on 16 vCPUs (AMD EPYC, Intel Xeon).", "levels of the glass in the DFT code, once with HSE06 and twice with dielectric-dependent PBE0, 6 runs (102 atoms): 383 to 2,407 s each on 16 vCPUs (AMD EPYC, Intel Xeon).", "melt and quench of the insulator on the channel with PET-MAD, 10 runs (285 atoms): 1,257 to 2,180 s each on 16 vCPUs (AMD EPYC).", "r²SCAN relaxation of the stack in the DFT code, 10 runs (375 atoms): 506 to 1,375 s each on 16 vCPUs (AMD EPYC, Intel Xeon)."]}